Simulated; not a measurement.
{"formula": "NaCoF4", "space_group": "P2_1/c", "property": "relaxed structure and formation energy", "method": {"name": "r²SCAN+U (U = 2.3 eV on Co)", "program": "dft", "known_error": "On oxides and halides with a U in our tests, it missed measured formation enthalpies by 0.03 eV per atom and volumes by 1% on average. Its competing phases and elements may have used any of our builds. Put on one zero, their energies agreed within 0.13 meV per atom in nine of ten, but about one magnetic run in fifty ended in another state."}, "notes": ["A learned potential took the relaxation's first steps, and DFT finished it. No distortion of lower symmetry was looked for, except any that an order of spins or orbitals brings, so the crystal may be unstable against one.", "The hull is built from a list of measured and predicted phases of these elements, in the same method. Most of those were relaxed by a learned potential and then loosely by DFT, which in a few left the potential's cell as it was.", "The energies of the metals with a U, and of O₂, F₂ and Cl₂, each have a shift that is fitted to measured formation enthalpies.", "In our tests on fluorides of Cr and Co, the method favoured the metal's higher valence by about 0.2 eV per metal atom, which bears on the energy above the hull.", "A label such as F1 counts that element's sites, in the structure's order.", "The formation energy is relative to bcc Na, Co's fitted energy and F₂'s fitted energy.", "In our tests on five chlorides and bromides, the gap in r²SCAN with a U was up to 1.5 eV too narrow. We have tested no fluoride, whose gap may be several eV too narrow.", "r²SCAN+U can choose the wrong magnetic order, or give one to a crystal that really has none."], "caution": "Some of these results are doubtful; see the notes after them.", "values": {"formation_energy_eV_per_atom": -2.487, "energy_above_hull_meV_per_atom": 0, "band_gap_eV": 2.8, "gap_is_direct": false, "least_direct_gap_eV": 2.81, "density_g_per_cm3": 3.5, "volume_Å3_per_atom": 12.48, "magnetic_order": "antiferromagnetic", "kind_of_order_is_decided_in_this_method": true, "net_moment_μB_per_formula_unit": 0.0, "dimensions_of_bonding": 3, "is_polar": false, "nearest_neighbours_Å": {"Co–F": 1.82, "Na–F": 2.22}, "neighbours": {"Na": "6 F (2 at 2.22, 2 at 2.28 and 2 at 2.36 Å) [NaF₆ octahedron, angles 68 to 112°]", "Co": "6 F (2 at 1.82 and 4 at 1.98 Å) [CoF₆ octahedron, angles 86 to 94°]", "F1": "1 Co at 1.82 Å and 2 Na at 2.22 and 2.28 Å", "F2": "2 Co at 1.98 Å (141° apart) and 1 Na at 2.36 Å"}, "shortest_distances_of_other_pairs_Å": {"Na–Co": 3.29, "Na–Na": 3.73, "Co–Co": 3.73}, "lowest_mixture_of_other_formulas": [{"formula": "NaCo2F7", "space_group": "C2/c", "share_of_atoms": 0.667, "formation_energy_eV_per_atom": -2.334, "structure_is_by_analogy": true}, {"formula": "Na3CoF6", "space_group": "P2_1/c", "share_of_atoms": 0.333, "formation_energy_eV_per_atom": -2.708, "structure_is_from": "the Materials Project"}], "energy_above_that_mixture_meV_per_atom": -28}, "structure": {"cell": {"a": 5.722, "b": 4.947, "c": 5.589, "beta": 108.87}, "sites": [["Na", "2a", 0, 0, 0], ["Co", "2d", 0.5, 0, 0.5], ["F", "4e", 0.193, 0.1493, 0.4007], ["F", "4e", 0.3832, 0.719, 0.6868]], "relaxed_in": "r²SCAN+U (U = 2.3 eV on Co)", "before_relaxation": {"source": "a calculated one from the Open Quantum Materials Database", "space_group": "P2_1/c", "cell": {"a": 5.454, "b": 4.766, "c": 5.49, "beta": 107.51}, "sites": [["Na", "2a", 0, 0, 0], ["Co", "2d", 0.5, 0, 0.5], ["F", "4e", 0.1814, 0.1482, 0.3924], ["F", "4e", 0.3799, 0.7335, 0.6812]]}}, "notes_on_the_results": {"notes": ["Through its 6 F, Na shares edges with 2 Co, and corners with 4 Na (Na–F–Na 112°) and 4 Co. Through its 6 F, Co shares edges with 2 Na, and corners with 4 Na and 4 Co (Co–F–Co 141°).", "Another structure of this formula, one built by analogy with a form of NaFeF₄, in space group P2_1/c too but with its atoms arranged differently, lies 17 meV per atom above the crystal.", "The relaxed crystal is itself among the listed phases, one built by analogy with a form of NaMnF₄.", "Occupations of the d shells' natural orbitals, out of 1 for each spin, with U = 2.3 eV on Co: Co, majority 1.00 × 3, 0.99 × 2 and minority 1.00, 0.31, 0.17, 0.13, 0.12.", "The electrons with a U may settle in several states, and this is the lowest that a search found in this cell.", "The band gap is indirect, from the zone-boundary point k = (0.5, 0.5, −0.5) to the zone-boundary point k = (0, 0.5, 0.5). The least direct gap lies at the zone-boundary point k = (0.5, 0.5, −0.5). Here k is in the reciprocal axes of the conventional cell."]}, "run_times": {"relaxation_and_ground_state": ["The learned potential PET-OMat, first guess at the structure, which DFT may not use (12 atoms): 13 s on 4 vCPUs (AMD EPYC).", "r²SCAN+U single point, 17 runs: from 13 s (12 atoms, 64 k-points, light settings) to 56 s (24 atoms, 32 k-points, spin-polarised, light settings) on 4 vCPUs (Intel Xeon), summing to 8.9 min.", "r²SCAN+U single point, 4 runs (spin-polarised): from 8 s (24 atoms, 32 k-points, light settings) to 21 s (12 atoms, 240 k-points) on 16 vCPUs, summing to 68 s.", "r²SCAN+U search for the lowest filling of the orbitals, 3 runs (12 atoms, 3×3×3 k-mesh, spin-polarised, light settings): 25 to 79 s each on 4 vCPUs (Intel Xeon), summing to 2.6 min.", "r²SCAN+U relaxation, 3 runs (12 atoms, spin-polarised): from 22 s (64 k-points, 7 steps) to 34 s (120 k-points, 12 steps) on 16 vCPUs (Intel Xeon), summing to 83 s.", "r²SCAN+U single point with band energies, 2 runs (12 atoms, 240 k-points, spin-polarised): 24 s (bands at 91 k-points) and 28 s (bands at 227 k-points) on 16 vCPUs (Intel Xeon).", "Together these used 1.7 vCPU-hours."]}}